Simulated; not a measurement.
{"formula": "K3ErSc2Te6", "space_group": "C2/m", "property": "effective masses", "method": {"name": "r²SCAN+rVV10 without spin–orbit coupling or phonons, as the bare bands' conductivity masses, averaged over each edge's carriers at 300 K", "program": "Our DFT code and BoltzTraP2 26.3.1", "known_error": "We have no test with 4f electrons in the core, and in our tests against HSE06 with spin–orbit coupling, r²SCAN's mean masses were 8% off for the electrons of 12 semiconductors and 13% off for the holes of nine, which were mostly too light."}, "notes": ["A carrier's mass is the harmonic mean over directions.", "The distance to the next band is the least at one k-point, among the states within 0.1 eV of the edge.", "Spin–orbit coupling on its heavy atoms can change the masses markedly.", "Real 4f levels, which are left out, can lie within the gap, and then take the place of a band edge.", "Coordinates of k are in the reciprocal axes of the conventional cell.", "The remaining notes are on the crystal's structure and ground state.", "Er is calculated as trivalent, with its 4f electrons held in the core, so their moment and levels are left out. Its PAW file is pslibrary's, regenerated with an added f projector that was set by agreement with VASP.", "The gap in r²SCAN+rVV10 is typically 20 to 30% too narrow, by our tests.", "With spin–orbit coupling a gap in r²SCAN+rVV10 is usually too narrow, so it needn't be nearer the real one than the gap without.", "The ground state's values with spin–orbit coupling are our DFT code's without it, plus the changes that VASP finds in r²SCAN, since our DFT code can't add it with our PAW files that hold 4f electrons in the core."], "caution": "The crystal's structure or ground state is in some doubt; see the notes after the results.", "values": {"electron_mass_mₑ": 0.65, "electron_masses_by_direction_mₑ": {"along b": 0.53, "along a": 0.54, "normal to the ab plane": 1.1}, "electron_density_of_states_mass_mₑ": 1.8, "effective_density_of_conduction_states_at_300_K_per_cm3": 5.9e+19, "conduction_bottom_at": "zone-boundary point k = (0, 1, 0)", "distance_to_the_next_conduction_band_eV": 0.12, "hole_mass_mₑ": 0.46, "hole_masses_by_direction_mₑ": {"along a": 0.33, "along b": 0.33, "normal to the ab plane": 2.5}, "hole_density_of_states_mass_mₑ": 0.93, "effective_density_of_valence_states_at_300_K_per_cm3": 2.2e+19, "valence_top_at": "Γ", "distance_to_the_next_valence_band_eV": 0.0}, "structure": {"cell": {"a": 7.494, "b": 12.98, "c": 8.454, "beta": 107.21}, "sites": [["K", "2a", 0, 0, 0], ["K", "4g", 0, 0.3363, 0], ["Er", "2d", 0, 0.5, 0.5], ["Sc", "4h", 0, 0.1671, 0.5], ["Te", "4i", 0.2254, 0, 0.7028], ["Te", "8j", 0.2392, 0.3289, 0.704]], "relaxed_in": "r²SCAN+rVV10", "starting_structure": "a calculated one from the Alexandria database"}, "ground_state": {"method": "r²SCAN+rVV10", "program": "our DFT code", "energy_above_hull_meV_per_atom": 3, "magnetic_order_without_4f_moments": "none"}, "notes_on_the_results": {"notes": ["Two bands meet at the valence top, to within 5 meV.", "The remaining notes are on the crystal's structure and ground state.", "The ground state's band edges weren't searched for again with spin–orbit coupling, so its gap with that may be too wide."]}, "run_times": {"this_property": ["Our DFT code, r²SCAN+rVV10 single point with band energies, 6 runs (12 atoms, 3×3×3 k-mesh): from 6 s (bands at 55 k-points) to 37 s (bands at 320 k-points) on 16 vCPUs, summing to 2.0 min.", "BoltzTraP2, band interpolation and Boltzmann transport (12 atoms, 5 bands, 685 irreducible k-points): 36 s on 4 vCPUs (Intel Xeon).", "Together these used 34 vCPU-minutes."]}}